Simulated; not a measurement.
{"formula": "Na2PdCr2O8", "space_group": "P-1", "property": "effective masses", "method": {"name": "r²SCAN without spin–orbit coupling or phonons, as the bare bands' conductivity masses, averaged over each edge's carriers at 300 K", "program": "The DFT code and BoltzTraP2 26.3.1"}, "notes": ["A carrier's mass is the harmonic mean over directions.", "The distance to the next band is the least at one k-point, among the states within 0.1 eV of the edge.", "Coordinates of k are in the reciprocal axes of the conventional cell.", "The remaining notes are on the crystal's structure and ground state.", "In our tests on compounds of Rh, Ir, Pd, Pt or Au with oxygen or a halogen, the gap in r²SCAN was typically 30 to 50% narrower than HSE06's, which may itself be too wide."], "caution": "Some of these results are doubtful; see the notes after them.", "values": {"electron_mass_mₑ": 2.0, "electron_masses_by_direction_mₑ": {"at 3° from a": 0.87, "at 18° from [01−1]": 3.5, "at 10° from [011]": 9.9}, "electron_density_of_states_mass_mₑ": 2.8, "effective_density_of_conduction_states_at_300_K_per_cm3": 1.2e+20, "conduction_bottom_at": "zone-boundary point k = (0, 0, 0.5)", "distance_to_the_next_conduction_band_eV": 0.68, "hole_mass_mₑ": 4.3, "hole_masses_by_direction_mₑ": {"along a": 1.7, "at 16° from the normal to the ac plane": 16, "at 16° from c": 24}, "hole_density_of_states_mass_mₑ": 11, "effective_density_of_valence_states_at_300_K_per_cm3": 8.6e+20, "valence_top_at": "zone-boundary point k = (0, 0.5, 0)", "distance_to_the_next_valence_band_eV": 0.01}, "structure": {"cell": {"a": 5.341, "b": 5.474, "c": 7.17, "alpha": 63.65, "beta": 90.77, "gamma": 73.31}, "sites": [["Na", "2i", 0.2367, 0.1858, 0.3278], ["Pd", "1a", 0, 0, 0], ["Cr", "2i", 0.3773, 0.3801, 0.769], ["O", "2i", 0.211, 0.7179, 0.6303], ["O", "2i", 0.2242, 0.2396, -0.0225], ["O", "2i", 0.3155, 0.6465, 0.1454], ["O", "2i", 0.3864, 0.2144, 0.6304]], "relaxed_in": "r²SCAN", "starting_structure": "a calculated one from the Open Quantum Materials Database"}, "ground_state": {"method": "r²SCAN", "program": "dft", "energy_above_hull_meV_per_atom": 5, "magnetic_order": "none"}, "notes_on_the_results": {"notes": ["The gap of these bands, 1.22 eV, is well under HSE06's with spin–orbit coupling, 2.43, but HSE06 can overstate the gaps of such compounds, so either may be the nearer.", "The remaining notes are on the crystal's structure and ground state.", "The crystal's relaxation moved far from the starting structure."], "on_the_method": {"known_error": "We have no test on bands as narrow as its holes', whose masses depend strongly on the functional, and whose real carriers often hop as small polarons."}}, "run_times": {"this_property": ["r²SCAN single point with band energies, 5 runs (13 atoms, 60 k-points): from 8 s (bands at 260 k-points) to 26 s (bands at 320 k-points) on 16 vCPUs (Intel Xeon), summing to 80 s.", "BoltzTraP2, band interpolation and Boltzmann transport (13 atoms, 5 bands, 680 irreducible k-points): 13 s on 4 vCPUs (Intel Xeon).", "Together these used 22 vCPU-minutes."]}}